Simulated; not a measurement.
{"formula": "LaZn3Sb3", "space_group": "P6_3/mmc", "property": "orbital make-up of the electronic states", "method": {"name": "r²SCAN+rVV10, with Löwdin's projections of the states", "program": "our DFT code", "known_error": "In our tests on 61 crystals, our DFT code and VASP agreed within 0.05 eV on a centre and 1 point on a share nine times in ten, but another choice of orbitals often changes a share by 10 to 60% of itself, and typically moves a centre by 0.1 eV, or by 0.3 for an early metal's d and 0.7 for a metal's p."}, "notes": ["Our DFT code projects the states on free atoms' orbitals, made orthogonal by Löwdin's method, and our own script averages over energy, so counts and shares are approximate.", "A shell's centre is the mean energy of the middle 80% of its filled states, over all its element's atoms, and its marks are the means around their 10% and 90% points. Its count includes its share of the bonds, so a formally empty shell has one too.", "In our tests against measurement (in arXiv:1505.05245 and arXiv:2007.11150), r²SCAN put the d states of Zn and Cd 1.6 to 3.2 eV too high.", "Energies are from the valence-band top, and states are counted down to −12 eV, or −17 for La 5d, Zn 3d, Sb 5s and Sb 5p. A shell may have gaps between its marks, so its centre is a mean and needn't be a level. Weight in a distant band can pull a mark far out, and the centre too.", "The shares of the highest filled and the lowest empty state are means over any states that are degenerate with them. Those within 0.3 eV can differ, since a flatter band nearby can outweigh that state.", "The rest of the states lies in shells that aren't named, such as most elements' outer s, or in no orbital, as between the atoms. Most metals' empty p shells aren't projected on, so their neighbours' counts and shares take in part of that weight.", "The d shell of La is wide enough to take in part of the neighbours' states, so its weight in the filled states can be too high.", "The f shell of La is empty in the free atom, so its count is mixed in from other states, and its weight in the filled states depends much on the projection.", "r²SCAN puts the empty f levels of La too low, so their share of the lowest empty states can be too high.", "These states are calculated without spin–orbit coupling, which would split Sb 5p, and could mix or swap the make-up of the band edges.", "The remaining notes are on the crystal's structure and ground state.", "With spin–orbit coupling a gap in r²SCAN+rVV10 is usually too narrow, so it needn't be nearer the real one than the gap without."], "caution": "The crystal's structure or ground state is in some doubt; see the notes after the results.", "structure": {"cell": {"a": 4.463, "c": 21.882}, "sites": [["La", "2a", 0, 0, 0], ["Zn", "2c", "1/3", "2/3", 0.25], ["Zn", "4f", "1/3", "2/3", 0.6275], ["Sb", "2d", "1/3", "2/3", 0.75], ["Sb", "4f", "1/3", "2/3", 0.0896]], "relaxed_in": "r²SCAN+rVV10", "starting_structure": "a guess, made by putting other elements into another crystal's structure, and relaxing or resizing it with learned potentials"}, "values": {"filled_shells": {"La 5d": {"electrons_per_atom": 2.1, "centre_eV": null, "lower_mark_eV": null, "upper_mark_eV": -1.4}, "La 4f": {"electrons_per_atom": 0.2, "centre_eV": -1.77, "lower_mark_eV": -4.7, "upper_mark_eV": -0.6}, "Zn 3d": {"electrons_per_atom": 10.0, "centre_eV": -7.69, "lower_mark_eV": -7.9, "upper_mark_eV": -7.2}, "Sb 5s": {"electrons_per_atom": 1.7, "centre_eV": -9.74, "lower_mark_eV": -10.6, "upper_mark_eV": -5.6}, "Sb 5p": {"electrons_per_atom": 4.3, "centre_eV": -2.8, "lower_mark_eV": -5.5, "upper_mark_eV": -1.2}}, "shares_within_0.3_eV_of_the_valence_band_top_percent": {"Sb 5p": 81, "La 4f": 5, "Zn 3d": 3, "La 5d": 3, "the rest": 7}, "shares_within_0.3_eV_of_the_conduction_band_bottom_percent": {"La 5d": 61, "Sb 5p": 18, "La 4f": 3, "Sb 5s": 3, "Zn 3d": 1, "the rest": 14}, "shares_of_the_highest_filled_state_percent": {"Sb 5p": 83, "La 4f": 7, "Zn 3d": 4, "the rest": 6}, "shares_of_the_lowest_empty_state_percent": {"La 5d": 68, "Sb 5p": 17, "Sb 5s": 3, "Zn 3d": 1, "the rest": 11}}, "ground_state": {"method": "r²SCAN+rVV10", "program": "our DFT code", "energy_above_hull_meV_per_atom": 39, "magnetic_order": "none"}, "notes_on_the_results": {"notes": ["Part of La 5d lies far down, among the s bands, which pull its lower mark down to −8.8 eV, and can pull its centre too, which comes out at −3.24 eV, so neither is given as a value.", "The remaining notes are on the crystal's structure and ground state.", "Another structure of this formula, one built by analogy with a form of LaZn₃As₃, in space group Pnma, lies 21 meV per atom below the crystal.", "In r²SCAN+rVV10, a gap as narrow as this crystal's is often half the real one, or less.", "Spin–orbit coupling takes the ground state's density of states at the Fermi level from 0.00 to 0.04 per eV per atom."]}, "run_times": {"this_property": ["Our DFT code, r²SCAN+rVV10 single point with density of states (14 atoms, 192 k-points, 588-point k-mesh for the density of states): 33 s on 16 vCPUs (Intel Xeon)."]}}